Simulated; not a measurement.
{"formula": "Li6MnS4", "space_group": "P4_2/nmc", "property": "altermagnetism and spin splitting", "method": {"name": "r²SCAN", "program": "dft", "known_error": "Its classing of a given order agreed with a second analysis for all 137 antiferromagnets in our tests, so it is as sure as the calculated order and structure."}, "notes": ["These values belong to the calculated collinear order, which may well not be the real one, and another order would have others.", "The remaining notes are on the crystal's structure and ground state.", "r²SCAN can choose the wrong magnetic order, or give one to a crystal that really has none."], "caution": "The crystal's structure or ground state is in some doubt; see the notes after the results.", "values": {"is_altermagnet": false, "largest_spin_moment_within_a_sphere_μB": 4.2}, "structure": {"origin_choice": 2, "cell": {"a": 8.023, "c": 5.772}, "sites": [["Li", "4d", 0.25, 0.25, 0.2143], ["Li", "8f", 0.5234, 0.4766, 0.25], ["Mn", "2a", 0.75, 0.25, 0.75], ["S", "8g", 0.25, 0.0074, 0.4679]], "relaxed_in": "r²SCAN", "starting_structure": "a calculated one from the Materials Project"}, "ground_state": {"method": "r²SCAN", "program": "dft", "energy_above_hull_meV_per_atom": 11, "magnetic_order": "antiferromagnetic"}, "notes_on_the_results": {"notes": ["In the calculated order, spins are parallel out to 5.77 Å, and opposed in half of the Mn–Mn pairs at 6.36 Å and in all at 8.02 Å. The real crystal's pattern can be another.", "It isn't an altermagnet, since a translation takes one spin's atoms to the other's, which makes the two spins' bands the same at every k-point. None of the orders that were searched is one.", "The remaining notes are on the crystal's structure and ground state.", "Learned potentials relaxed some other structures of this formula and put them higher, and DFT didn't calculate them, so one may still be lower.", "Without a U, the gap in r²SCAN of a compound with moments on an open d shell can be several times too narrow."]}}